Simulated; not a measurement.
{"formula": "RbCaZnF6", "space_group": "Imma", "property": "refractive index and optical absorption", "method": {"name": "r²SCAN by independent particles, moved to HSE06's gap, without excitons, local fields, phonons or spin–orbit coupling", "program": "dft", "known_error": "We have no test on magnets, and in our tests on 54 other crystals with direct gaps over 1.2 eV, it missed the refractive index measured below the gap by 3% on average."}, "notes": ["The onsets share the error of HSE06's gap. We have no test on such magnets, and in our tests on 44 magnetic insulators of 3d metals HSE06 missed the measured gap by 0.7 eV on average.", "Coordinates of k are in the reciprocal axes of the conventional cell.", "The remaining notes are on the crystal's structure and ground state.", "By the formula's charges, its anions' p bands have holes, which r²SCAN tends to spread too far. A real crystal would probably trap those, on single anions or between two, and so have a wider gap.", "r²SCAN can choose the wrong magnetic order, or give one to a crystal that really has none."], "caution": "Some of these results are doubtful; see the notes after them.", "structure": {"cell": {"a": 7.405, "b": 7.571, "c": 9.774}, "sites": [["Rb", "4e", 0, 0.25, 0.6529], ["Ca", "4c", 0.25, 0.25, 0.25], ["Zn", "4a", 0, 0, 0], ["F", "4e", 0, 0.25, 0.079], ["F", "4e", 0, 0.25, 0.3712], ["F", "16j", 0.1792, 0.0323, 0.8669]], "relaxed_in": "r²SCAN", "starting_structure": "a calculated one from the Alexandria database"}, "values": {"refractive_index_at_long_wavelengths": 1.78, "electronic_permittivity": 3.21, "refractive_index_at_589_nm": 2.14, "refractive_index_at_589_nm_by_polarisation": {"along a": 2.42, "along b": 1.46, "along c": 2.55}, "birefringence_at_long_wavelengths": 0.562, "birefringence_at_589_nm": 1.089, "abbe_number": null, "onset_of_direct_absorption_at_1_per_μm_eV": 1.9, "onset_above_band_gap_eV": 0.09, "onset_of_direct_absorption_at_10_per_μm_eV": 2.29, "direct_absorption_at_589_nm_per_μm": 6.9, "efficiency_of_an_ideal_solar_cell_0.5_μm_thick_by_direct_absorption_percent": 23.4}, "ground_state": {"method": "r²SCAN", "program": "dft", "energy_above_hull_meV_per_atom": 31, "magnetic_order": "antiferromagnetic"}, "notes_on_the_results": {"notes": ["Every transition is moved up by 1.37 eV, which makes the least direct gap 1.90 eV, as in HSE06. The band gap in HSE06 is 1.81 eV, and without phonons nothing is absorbed between the two.", "The transition across r²SCAN's least direct gap, at a point near k = (0, 0, 0.41), is weak: its Kane energy 2|p|²/m is 0.02 eV, as a mean over polarisations (0.05 along a, 0.00 along b and 0.00 along c). No transition at that point up to 3.0 eV higher has a mean Kane energy of 1 eV.", "The polarisations' onsets lie close together: their spread, from where one reaches 1 per μm to where all do, is 0.03 eV.", "Up to 9 eV, the mean ε₂, smoothed by 0.1 eV, has peaks of 6.3 at 2.4 eV, 2.5 at 3.0 eV, 2.2 at 4.6 eV and 0.24 at 5.3 eV.", "Light of 589 nm lies above the direct gap, so the index there is the real part of a complex one, which we haven't tested and which can change fast with the wavelength. The mean index doesn't rise from 656 nm to 486, where it is 2.36 and 1.15, so it has no Abbe number.", "The mean indices, the absorption, its onsets and the efficiency are from n and k averaged over the three principal polarisations, whose permittivities are the eigenvalues of the complex tensor. The electronic permittivity is the mean of those eigenvalues in the static limit, and so needn't be the mean index squared. At 589 nm the three polarisations have indices of 1.46, 2.42 and 2.55, and coefficients 4πk/λ of 3.7, 7.6 and 9.5 per μm. Where the polarisations differ much, a real film or powder can be far from their mean, depending on its grains' size and orientation.", "Sunlight (AM1.5G) offers 19.3 mA/cm² above the band gap of 1.81 eV, of which a film 500 nm thick on a mirror, with no reflection at its front, absorbs 16.8 by direct transitions. With only the radiative loss of a perfect absorber with that gap, a film's efficiency would be 23.4%. That is as uncertain as the absorption near the edge.", "At photon energies where a polarisation has a negative ε₁ and an ε₂ under 0.05, it reflects light and hardly absorbs it, so its k counts as zero in the absorption, the onsets and the efficiency.", "The shift exceeds the gap that it corrects, so the strength of the absorption near the edge is uncertain. Where that absorption is strong, the index is uncertain too, even at long wavelengths. In a magnet one shift for all transitions is crude, and those within an ion's own shell, which colour many such crystals, are missing."]}, "run_times": {"this_property": ["HSE06 single point with band energies (18 atoms, 3×3×3 k-mesh, bands at 6 k-points, spin-polarised): 51 s on 16 vCPUs (Intel Xeon).", "r²SCAN single point with independent-particle optics (18 atoms, 5×5×5 k-mesh, 141 bands, k·p interpolation between the k-points, spin-polarised): 50 s on 16 vCPUs (Intel Xeon).", "r²SCAN single point with independent-particle optics (18 atoms, 5×5×5 k-mesh, 1 k-point for the optics, 34 empty bands, spin-polarised): 35 s on 16 vCPUs (Intel Xeon).", "Together these used 36 vCPU-minutes."]}}